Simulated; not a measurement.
{"formula": "LiIn2NpCl6", "space_group": "C2/m", "property": "band gap", "method": {"name": "HSE06, without phonons or spin–orbit coupling", "program": "dft", "known_error": "We have no test on such magnets, and in our tests on four magnetic dioxides of actinides HSE06 missed the measured gap by 0.3 eV on average."}, "notes": ["The least direct gap is taken within one spin.", "Spin–orbit coupling, which is left out, splits a partly filled f shell, and may change this gap markedly.", "Coordinates of k are in the reciprocal axes of the conventional cell.", "The remaining notes are on the crystal's structure and ground state.", "A partly filled 5f shell has several states in r²SCAN, and a calculation can end in one that is up to 0.1 eV per atom above the lowest, with another gap and another ranking of the magnetic orders.", "The ground state's moments on neptunium are the spins alone, without the orbital moments that spin–orbit coupling brings. The real moments on neptunium, and their order, may be quite different, or they may vanish.", "r²SCAN puts the filled 5f levels of neptunium too high and the empty ones too low, so the real gap may be much wider than r²SCAN's, as it was by 1.5 to 2 eV in our tests of three dioxides.", "r²SCAN+rVV10 can choose the wrong magnetic order, or give one to a crystal that really has none."], "caution": "The crystal's structure or ground state is in some doubt; see the notes after the results.", "structure": {"cell": {"a": 12.348, "b": 7.167, "c": 7.509, "beta": 124.97}, "sites": [["Li", "2a", 0, 0, 0], ["In", "4i", 0.264, 0, 0.7886], ["Np", "2d", 0, 0.5, 0.5], ["Cl", "4i", 0.2373, 0, 0.3207], ["Cl", "8j", 0.0535, 0.2457, 0.813]], "relaxed_in": "r²SCAN+rVV10", "starting_structure": "a calculated one from the Alexandria database"}, "values": {"band_gap_eV": 2.89, "gap_type": "indirect", "valence_top_at": "Γ", "conduction_bottom_at": "zone-boundary point k = (1, 0, 0)", "least_direct_gap_eV": 2.97, "least_direct_gap_at": "zone-boundary point k = (1, 0, 0)", "band_gap_with_spin_orbit_eV": null}, "ground_state": {"method": "r²SCAN+rVV10", "program": "dft", "energy_above_hull_meV_per_atom": 63, "band_gap_eV": 1.66, "band_gap_with_spin_orbit_eV": 1.36, "magnetic_order": "ferromagnetic", "kind_of_order_is_decided_in_this_method": false}, "notes_on_the_results": {"notes": ["Both edges belong to the majority spin.", "HSE06 with spin–orbit coupling isn't set up here for magnets. The change that the coupling makes in r²SCAN+rVV10 would leave a gap of 2.58 eV, but what it does to this partly filled shell there needn't hold in HSE06.", "The remaining notes are on the crystal's structure and ground state.", "The magnetic order is undecided, since the lowest states are too close to rank with confidence.", "The magnetic order is in doubt, since the runs that ranked the orders may have filled the orbitals differently."]}, "run_times": {"this_property": ["HSE06 single point with band energies, 2 runs (10 atoms, 3×3×3 k-mesh, bands at 5 k-points, spin-polarised): 99 s to 6.7 min each on 16 vCPUs.", "PBEsol+U single point, 3 runs (10 atoms, 2×2×2 k-mesh, spin-polarised): 14 to 57 s each on 4 vCPUs (Intel Xeon), summing to 1.9 min.", "PBEsol+U search for the lowest filling of the orbitals (10 atoms, 2×2×2 k-mesh, spin-polarised, light settings): 91 s on 4 vCPUs (Intel Xeon).", "Together these used 2.5 vCPU-hours."]}}